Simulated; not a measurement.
{"series": "Ions by the loss of CNMe from Cu(CNMe)X, in the gas", "what_changes": "the ligand X", "about": "These values are gathered from the members' own records, and the series may have further members that aren't given here. A pair of members is compared in the methods that have both. The methods disagree on it if two put it in opposite orders, each by more than any stated margin, and it's otherwise too close to tell if one is within that margin. Signs are counted likewise. A percentage is null where the mean size is within the margin. Agreement between methods doesn't show that they're right.", "quantities": [{"quantity": "the threshold at 0 K of dissociative attachment, with the electron on what is lost, in eV", "methods_and_checks": ["A threshold is the least energy that an electron has to bring for the parts at rest, with no barrier or resonance calculated, and a negative one means that the step gives out energy. Single points in PySCF, in a triple-zeta basis with diffuse functions (quadruple zeta for CCSD(T)), on ωB97X-D3(BJ) structures, with a shared spin–orbit shift and, unless the value is vertical, zero-point energy. A member may never have been made. Each ion has the lowest form that any start reached. Other isomers weren't searched for, and may lie lower. Thresholds of attachment aren't checked against measurements."], "members": [{"member": "e⁻ + CuCp(CNMe) → CuCp + CNMe⁻ (as loosely held pieces) (X = Cp)", "note": "CNMe⁻ has 1 stretched or broken N–C bond (3.40 Å). Without the long bond, its pieces are CN (Hirshfeld charge -0.92) and CH3 (Hirshfeld charge -0.08). So this value isn't comparable with an intact ion's. ωB97M-V lies 0.30 eV outside the other functionals' range for this value, so the main value is unsure. In smaller compounds of transition metals where it did so, CCSD(T) usually lay towards the others.", "ωB97M-V": 2.24, "PBE0-D3(BJ)": 2.58, "r²SCAN-D4": 2.8, "B2GP-PLYP-D3(BJ)": 2.54}, {"member": "e⁻ + CuCl(CNMe) → CuCl + CNMe⁻ (as loosely held pieces) (X = Cl)", "note": "CNMe⁻ has 1 stretched or broken N–C bond (3.40 Å). Without the long bond, its pieces are CN (Hirshfeld charge -0.92) and CH3 (Hirshfeld charge -0.08). So this value isn't comparable with an intact ion's.", "ωB97M-V": 2.36, "PBE0-D3(BJ)": 2.63, "r²SCAN-D4": 2.77, "B2GP-PLYP-D3(BJ)": 2.6, "CCSD(T)": 2.6}, {"member": "e⁻ + Cu(acac)(CNMe) → Cu(acac) + CNMe⁻ (as loosely held pieces) (X = acac, acetylacetonato)", "note": "CNMe⁻ has 1 stretched or broken N–C bond (3.40 Å). Without the long bond, its pieces are CN (Hirshfeld charge -0.92) and CH3 (Hirshfeld charge -0.08). So this value isn't comparable with an intact ion's.", "ωB97M-V": 1.9, "PBE0-D3(BJ)": 2.18, "r²SCAN-D4": 2.3, "B2GP-PLYP-D3(BJ)": 2.1}, {"member": "e⁻ + Cu(nacnac)(CNMe) → Cu(nacnac) + CNMe⁻ (as loosely held pieces) (X = nacnac, N,N'-dimethyl-2,4-pentanediiminato)", "note": "CNMe⁻ has 1 stretched or broken N–C bond (3.40 Å). Without the long bond, its pieces are CN (Hirshfeld charge -0.92) and CH3 (Hirshfeld charge -0.08). So this value isn't comparable with an intact ion's.", "ωB97M-V": 1.59, "PBE0-D3(BJ)": 1.86, "r²SCAN-D4": 1.94, "B2GP-PLYP-D3(BJ)": 1.79}], "agreement": {"margin": 0.05, "all methods": {"on_each_member's_sign": {"agree": 4, "disagree": 0}, "on_each_pair's_order": {"agree": 5, "disagree": 0, "too_close_to_tell": 1}}, "PBE0-D3(BJ) against ωB97M-V": {"on_each_member's_sign": {"agree": 4, "disagree": 0}, "on_each_pair's_order": {"agree": 5, "disagree": 0, "too_close_to_tell": 1}, "mean_difference": 0.29, "mean_absolute_difference_as_percent_of_the_mean_size": 14.3, "mean_absolute_difference_in_changes_between_members_as_percent_of_their_mean_size": 8.3}, "r²SCAN-D4 against ωB97M-V": {"on_each_member's_sign": {"agree": 4, "disagree": 0}, "on_each_pair's_order": {"agree": 5, "disagree": 0, "too_close_to_tell": 1}, "mean_difference": 0.43, "mean_absolute_difference_as_percent_of_the_mean_size": 21.3, "mean_absolute_difference_in_changes_between_members_as_percent_of_their_mean_size": 24.2}, "B2GP-PLYP-D3(BJ) against ωB97M-V": {"on_each_member's_sign": {"agree": 4, "disagree": 0}, "on_each_pair's_order": {"agree": 6, "disagree": 0}, "mean_difference": 0.235, "mean_absolute_difference_as_percent_of_the_mean_size": 11.6, "mean_absolute_difference_in_changes_between_members_as_percent_of_their_mean_size": 12.8}}}, {"quantity": "the threshold at 0 K of dissociative ionisation, in eV", "methods_and_checks": ["A threshold is the least energy that an electron has to bring for the parts at rest, with no barrier or resonance calculated, and a negative one means that the step gives out energy. Single points in PySCF, in a triple-zeta basis with diffuse functions (quadruple zeta for CCSD(T)), on ωB97X-D3(BJ) structures, with a shared spin–orbit shift and, unless the value is vertical, zero-point energy. A member may never have been made. Each ion has the lowest form that any start reached. Other isomers weren't searched for, and may lie lower. The check that follows covers only the members that are marked as within it. On 16 measured thresholds of dissociative ionisation (of halomethanes, three hydrides and three carbonyls), ωB97M-V is off by a mean of 0.25 eV (2.1%), which passes the limit of 3% that was set beforehand, as do its trends."], "members": [{"member": "e⁻ + CuCp(CNMe) → CuCp⁺ + CNMe + 2 e⁻ (X = Cp)", "ωB97M-V": 9.52, "PBE0-D3(BJ)": 9.7, "r²SCAN-D4": 10.05, "B2GP-PLYP-D3(BJ)": 9.97}, {"member": "e⁻ + CuCl(CNMe) → CuCl⁺ + CNMe + 2 e⁻ (X = Cl)", "note": "ωB97M-V is 0.40 eV from CCSD(T) for this value, so the main value is unsure.", "ωB97M-V": 12.17, "PBE0-D3(BJ)": 12.26, "r²SCAN-D4": 12.5, "B2GP-PLYP-D3(BJ)": 12.54, "CCSD(T)": 12.57}, {"member": "e⁻ + Cu(acac)(CNMe) → Cu(acac)⁺ + CNMe + 2 e⁻ (X = acac, acetylacetonato)", "note": "The double hybrid lies 0.88 eV outside the other functionals' range for this value. Either side may be wrong, as where one determinant describes a species badly.", "ωB97M-V": 9.4, "PBE0-D3(BJ)": 9.34, "r²SCAN-D4": 9.46, "B2GP-PLYP-D3(BJ)": 10.34}, {"member": "e⁻ + Cu(nacnac)(CNMe) → Cu(nacnac)⁺ + CNMe + 2 e⁻ (X = nacnac, N,N'-dimethyl-2,4-pentanediiminato)", "note": "In the reference determinant of B2GP-PLYP-D3(BJ), Cu(nacnac)⁺ is a mixture of spins (⟨S²⟩ is 0.91, against 0.75 for a pure doublet), which makes B2GP-PLYP-D3(BJ) less sure.", "ωB97M-V": 8.01, "PBE0-D3(BJ)": 8.17, "r²SCAN-D4": 8.5, "B2GP-PLYP-D3(BJ)": 8.48}], "agreement": {"margin": 0.05, "all methods": {"on_each_member's_sign": {"agree": 4, "disagree": 0}, "on_each_pair's_order": {"agree": 5, "disagree": 1}}, "PBE0-D3(BJ) against ωB97M-V": {"on_each_member's_sign": {"agree": 4, "disagree": 0}, "on_each_pair's_order": {"agree": 6, "disagree": 0}, "mean_difference": 0.0925, "mean_absolute_difference_as_percent_of_the_mean_size": 1.3, "mean_absolute_difference_in_changes_between_members_as_percent_of_their_mean_size": 6.3}, "r²SCAN-D4 against ωB97M-V": {"on_each_member's_sign": {"agree": 4, "disagree": 0}, "on_each_pair's_order": {"agree": 6, "disagree": 0}, "mean_difference": 0.353, "mean_absolute_difference_as_percent_of_the_mean_size": 3.6, "mean_absolute_difference_in_changes_between_members_as_percent_of_their_mean_size": 12.5}, "B2GP-PLYP-D3(BJ) against ωB97M-V": {"on_each_member's_sign": {"agree": 4, "disagree": 0}, "on_each_pair's_order": {"agree": 5, "disagree": 1}, "mean_difference": 0.558, "mean_absolute_difference_as_percent_of_the_mean_size": 5.7, "mean_absolute_difference_in_changes_between_members_as_percent_of_their_mean_size": 13.7}}}, {"quantity": "the threshold at 0 K of dissociative attachment, with the electron on what remains, in eV", "methods_and_checks": ["A threshold is the least energy that an electron has to bring for the parts at rest, with no barrier or resonance calculated, and a negative one means that the step gives out energy. Single points in PySCF, in a triple-zeta basis with diffuse functions (quadruple zeta for CCSD(T)), on ωB97X-D3(BJ) structures, with a shared spin–orbit shift and, unless the value is vertical, zero-point energy. A member may never have been made. Each ion has the lowest form that any start reached. Other isomers weren't searched for, and may lie lower. Thresholds of attachment aren't checked against measurements."], "members": [{"member": "e⁻ + CuCp(CNMe) → CuCp⁻ + CNMe (X = Cp)", "note": "CuCp⁻ keeps 1 imaginary mode, of up to 67i cm⁻¹, which pushing the atoms that way didn't remove.", "ωB97M-V": 1.29, "PBE0-D3(BJ)": 1.39, "r²SCAN-D4": 1.64, "B2GP-PLYP-D3(BJ)": 1.58}, {"member": "e⁻ + CuCl(CNMe) → CuCl⁻ + CNMe (X = Cl)", "ωB97M-V": 0.85, "PBE0-D3(BJ)": 0.92, "r²SCAN-D4": 1.11, "B2GP-PLYP-D3(BJ)": 1.1, "CCSD(T)": 1.11}, {"member": "e⁻ + Cu(acac)(CNMe) → Cu(acac)⁻ + CNMe (X = acac, acetylacetonato)", "ωB97M-V": 1.37, "PBE0-D3(BJ)": 1.45, "r²SCAN-D4": 1.69, "B2GP-PLYP-D3(BJ)": 1.66}], "agreement": {"margin": 0.05, "all methods": {"on_each_member's_sign": {"agree": 3, "disagree": 0}, "on_each_pair's_order": {"agree": 2, "disagree": 0, "too_close_to_tell": 1}}, "PBE0-D3(BJ) against ωB97M-V": {"on_each_member's_sign": {"agree": 3, "disagree": 0}, "on_each_pair's_order": {"agree": 3, "disagree": 0}, "mean_difference": 0.0833, "mean_absolute_difference_as_percent_of_the_mean_size": 7.1, "mean_absolute_difference_in_changes_between_members_as_percent_of_their_mean_size": 5.8}, "r²SCAN-D4 against ωB97M-V": {"on_each_member's_sign": {"agree": 3, "disagree": 0}, "on_each_pair's_order": {"agree": 2, "disagree": 0, "too_close_to_tell": 1}, "mean_difference": 0.31, "mean_absolute_difference_as_percent_of_the_mean_size": 26.5, "mean_absolute_difference_in_changes_between_members_as_percent_of_their_mean_size": 17.3}, "B2GP-PLYP-D3(BJ) against ωB97M-V": {"on_each_member's_sign": {"agree": 3, "disagree": 0}, "on_each_pair's_order": {"agree": 3, "disagree": 0}, "mean_difference": 0.277, "mean_absolute_difference_as_percent_of_the_mean_size": 23.6, "mean_absolute_difference_in_changes_between_members_as_percent_of_their_mean_size": 7.7}}}]}